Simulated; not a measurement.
{"formula": "Co2MoGa", "space_group": "Fm-3m", "property": "magnetic ground state among collinear orders", "method": {"name": "r²SCAN", "program": "dft", "known_error": "On metals of V to Ni other than oxides and halides in our tests, it told rightly whether a magnet has a net moment or is an antiferromagnet in 82 of 96, made strong magnets' net moments 14% too large on average, and gave moments to 13 of 22 that have no magnetic order. Its competing phases and elements may have used any of our builds. Put on one zero, their energies agreed within 0.13 meV per atom in nine of ten, but about one magnetic run in fifty ended in another state."}, "notes": ["The moments are spins alone, and a site's is that within a sphere whose radius is about 0.4 of its atom's shortest bond.", "The polarisation is averaged over about 0.1 eV.", "Moments that are too large can reverse the polarisation's sign, as they do in iron.", "r²SCAN puts the magnetic metals Cr, Fe and Co too low in energy beside many of their compounds, so one that has been made can seem unstable, most of all where that element is among its competing phases.", "In our tests r²SCAN made most magnetic metals' net moments too large, a few by over half. A weak moment can be several times too large, and even a large one may not be real."], "caution": "Some of these results are doubtful; see the notes after them.", "structure": {"cell": {"a": 5.858}, "sites": [["Co", "8c", 0.25, 0.25, 0.25], ["Mo", "4a", 0, 0, 0], ["Ga", "4b", 0.5, 0.5, 0.5]], "relaxed_in": "r²SCAN", "starting_structure": "a calculated one from the Alexandria database"}, "values": {"magnetic_order": "ferromagnetic", "kind_of_order_is_decided_in_this_method": true, "net_moment_μB_per_formula_unit": 2.99, "magnetisation_T": 0.69, "site_moments_μB": {"Co": 1.33, "Mo": 0.44}, "spin_polarisation_at_fermi_level_percent": 97, "list_of_orders": [{"order": "parallel spins", "energy_meV_per_magnetic_atom": 0}, {"order": "spins opposed in none of the Co–Mo pairs at 2.54 Å and 1/6 of the Co–Co pairs at 2.93 Å (0.5 μB on only half of the Mo)", "energy_meV_per_magnetic_atom": 60}, {"order": "spins opposed in 2/3 of the Co–Co pairs at 2.93 Å (no moment on Mo)", "energy_meV_per_magnetic_atom": 122}]}, "ground_state": {"method": "r²SCAN", "program": "dft", "energy_above_hull_meV_per_atom": 49}, "notes_on_the_results": {"notes": ["By their coarse meshes of k-points, the list's energies can be several meV off.", "The crystal's relaxation moved far from the starting structure.", "The crystal's relaxation began in space group I4/mmm with 4 atoms in the primitive cell, and ended within 0.03 Å of the higher symmetry of space group Fm-3m.", "This is the lowest state found from 14 collinear starts. The list's distances and energies, per Co, are from rougher runs with fewer k-points, on the structure relaxed from parallel spins. With the two compared states relaxed and with the full k-points, the best other state of short period (spins opposed in 2/3 of the Co–Co pairs at 2.93 Å) lies 115 meV per Co higher. An order that turns over less often, as with two layers up and two down, or unevenly, as with one spin in four, lies closer to parallel spins, at +55 meV per Co with the full k-points, but isn't counted as the best other state. The list leaves out further states, from +125 up.", "It isn't a half-metal: the minority spin has a gap of 0.41 eV, but the Fermi level lies 0.18 eV above it."]}}